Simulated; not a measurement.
{"formula": "Ta5NbMo4", "space_group": "P4/mmm", "property": "optical response and colour of a metal", "method": {"name": "r²SCAN", "program": "dft", "known_error": "In our tests on 21 metals, its reflectance near 633 nm missed the measured one by 4 percentage points in the median, but by 19 to 28 in copper, TiN and AuAl₂, and in an earlier test by 38 in VN."}, "notes": ["The spectrum is that of independent particles, without local fields or spin–orbit coupling. The free electrons' damping isn't calculated, but taken as 0.1 eV. The transitions between bands are smeared by 0.1 eV, and their lifetimes, which would smooth peaks and dips, are left out.", "A reflectance is a flat surface's at normal incidence, and the colour is that of its mirror reflection in daylight. They and ε are means over polarisations. The film is free-standing and has that mean ε, and the sunlight is AM1.5G. The sphere is far smaller than the wavelength, and a value for a range is a mean over photon energy.", "The lowest plasmon is taken as the first energy at which ε₁ rises through zero with an ε₂ under 2, or under 5 if that zero is sharp. The strongest peak of energy loss can lie far higher. Over 8 eV ε₁ often grazes zero, so the plasmon can be many eV wide, and another zero could have counted. Its energy hasn't been tested against measurement."], "values": {"unscreened_plasma_energy_of_free_electrons_eV": 6.94, "least_unscreened_plasma_energy_over_polarisations_eV": 5.91, "polarisation_of_plasmon_and_onset": "across c", "lowest_plasmon_eV": 14.7, "interband_onset_eV": null, "reflectance_percent": {"450 nm": 50, "550 nm": 50, "633 nm": 55, "650 nm": 56}, "permittivity_at_633_nm": {"ε1": -3.1, "ε2": 17}, "interband_ε2": {"0.5 eV": 86, "0.75 eV": 40, "1 eV": 25, "1.25 eV": 24, "1.5 eV": 19, "2 eV": 16, "3 eV": 19, "5 eV": 18}, "plasmonic_quality_−ε1/ε2_at_633_nm": 0.18, "colour_CIELAB": {"L*": 77, "a*": 3, "b*": 1, "C*": 3}, "sunlight_absorbed_by_an_opaque_piece_percent": 34, "daylight_through_a_10_nm_film_percent": 25, "width_of_hyperbolic_range_eV": 0.0, "absorption_of_a_small_sphere_in_water_um2_per_um3": {"400 to 700 nm": 13, "700 to 1350 nm": 4.4}, "mean_interband_ε2_from_800_to_2500_nm": 34}, "structure": {"cell": {"a": 3.226, "c": 16.246}, "sites": [["Ta", "1a", 0, 0, 0], ["Ta", "2g", 0, 0, 0.1972], ["Ta", "2g", 0, 0, 0.3933], ["Nb", "1d", 0.5, 0.5, 0.5], ["Mo", "2h", 0.5, 0.5, 0.0987], ["Mo", "2h", 0.5, 0.5, 0.2974]], "relaxed_in": "r²SCAN", "starting_structure": "a calculated one from the Alexandria database"}, "ground_state": {"method": "r²SCAN", "program": "dft", "energy_above_hull_meV_per_atom": 13, "magnetic_order": "none"}, "notes_on_the_results": {"notes": ["The free electrons' plasma energy is 6.94 eV (7.4 across c and 5.9 along c). The plasmon is given for light polarised across c, where the crystal conducts best. That polarisation's ε₁ first rises through zero at 2.16 eV, but with an ε₂ of 17 that is too damped to count as a plasmon. The lowest zero that is sharp, or has little loss, is the plasmon at 14.70 eV.", "Up to 8 eV, the mean ε₂ of the transitions between bands has a local peak of 22 at 4.3 eV. For light polarised across c, the ε₂ of the transitions between bands is already over 1 at 0.3 eV, the lowest energy that is looked at, so no onset is given. A clear window, in which it stays under 1 just above the plasmon, is looked for only where the plasmon lies under 5 eV.", "The absorption of a small sphere of it in water has no strong, clear peak between 0.5 and 5 eV, but rises to 29 μm² per μm³ by 5 eV. The sphere's plasmon needs ε₁ near −3.5 and a small ε₂."]}, "run_times": {"this_property": ["r²SCAN single point with independent-particle optics (10 atoms, 392 k-points, 171 bands, k·p interpolation between the k-points): 1.8 min on 4 vCPUs (AMD EPYC)."]}}